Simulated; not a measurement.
{"formula": "K3Np(PO4)2", "space_group": "P2_1/m", "property": "band gap", "method": {"name": "HSE06, without phonons or spin–orbit coupling", "program": "dft", "known_error": "We have no test on such magnets, and in our tests on four magnetic dioxides of actinides HSE06 missed the measured gap by 0.3 eV on average."}, "notes": ["The least direct gap is taken within one spin.", "Spin–orbit coupling, which is left out, splits a partly filled f shell, and may change this gap markedly.", "Coordinates of k are in the reciprocal axes of the conventional cell.", "The remaining notes are on the crystal's structure and ground state.", "A partly filled 5f shell has several states in r²SCAN, and a calculation can end in one that is up to 0.1 eV per atom above the lowest, with another gap and another ranking of the magnetic orders.", "The ground state's moments on neptunium are the spins alone, without the orbital moments that spin–orbit coupling brings. The real moments on neptunium, and their order, may be quite different, or they may vanish.", "r²SCAN puts the filled 5f levels of neptunium too high and the empty ones too low, so the real gap may be much wider than r²SCAN's, as it was by 1.5 to 2 eV in our tests of three dioxides.", "r²SCAN can choose the wrong magnetic order, or give one to a crystal that really has none."], "caution": "The crystal's structure or ground state is in some doubt; see the notes after the results.", "structure": {"cell": {"a": 7.468, "b": 5.624, "c": 9.603, "beta": 90.81}, "sites": [["K", "2e", 0.0098, 0.25, 0.1908], ["K", "2e", 0.2982, 0.25, 0.9158], ["K", "2e", 0.8613, 0.25, 0.594], ["Np", "2e", 0.5086, 0.25, 0.2927], ["P", "2e", 0.3004, 0.25, 0.5742], ["P", "2e", 0.7373, 0.25, 0.9152], ["O", "2e", 0.2183, 0.25, 0.4253], ["O", "2e", 0.5063, 0.25, 0.5603], ["O", "2e", 0.6819, 0.25, 0.0701], ["O", "2e", 0.9401, 0.25, 0.9003], ["O", "4f", 0.2401, 0.0256, 0.6536], ["O", "4f", 0.3432, 0.5261, 0.1562]], "relaxed_in": "r²SCAN", "starting_structure": "a guess, made by putting other elements into another crystal's structure, and relaxing or resizing it with learned potentials"}, "values": {"band_gap_eV": 3.92, "gap_type": "indirect, but nearly direct", "valence_top_at": "zone-boundary point k = (0, 0.5, 0.5)", "conduction_bottom_at": "Γ", "least_direct_gap_eV": 3.95, "least_direct_gap_at": "Γ", "band_gap_with_spin_orbit_eV": null}, "ground_state": {"method": "r²SCAN", "program": "dft", "energy_above_hull_meV_per_atom": 0, "band_gap_eV": 1.96, "band_gap_with_spin_orbit_eV": 1.8, "magnetic_order": "ferromagnetic", "kind_of_order_is_decided_in_this_method": false}, "notes_on_the_results": {"notes": ["Both edges belong to the majority spin.", "HSE06 with spin–orbit coupling isn't set up here for magnets. The change that the coupling makes in r²SCAN would leave a gap of 3.76 eV, but what it does to this partly filled shell there needn't hold in HSE06.", "The remaining notes are on the crystal's structure and ground state.", "The magnetic order is undecided, since the lowest states are too close to rank with confidence.", "The gap depends on the order: in r²SCAN and on the same k-points, another state, with opposed spins and no net moment, has a gap that is 0.07 eV wider."]}, "run_times": {"this_property": ["HSE06 single point with band energies, 2 runs (28 atoms, 18 k-points, bands at 6 k-points, spin-polarised): 9.1 to 10 min each on 16 vCPUs (Intel Xeon).", "PBEsol+U single point, 2 runs (28 atoms, 8 k-points, spin-polarised): 26 to 56 s each on 4 vCPUs (Intel Xeon).", "PBEsol+U search for the lowest filling of the orbitals (28 atoms, 8 k-points, spin-polarised, light settings): 3.0 min on 4 vCPUs (Intel Xeon).", "Together these used 5.4 vCPU-hours."]}}